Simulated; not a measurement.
{"formula": "MgAg14Al", "space_group": "Amm2", "property": "orbital make-up of the electronic states", "method": {"name": "r²SCAN, with Löwdin's projections of the states", "program": "our DFT code", "known_error": "In our tests on 61 crystals, our DFT code and VASP agreed within 0.05 eV on a centre and 1 point on a share nine times in ten, but another choice of orbitals often changes a share by 10 to 60% of itself, and typically moves a centre by 0.1 eV, or by 0.3 for an early metal's d and 0.7 for a metal's p."}, "notes": ["Our DFT code projects the states on free atoms' orbitals, made orthogonal by Löwdin's method, and our own script averages over energy, so counts and shares are approximate.", "A shell's centre is the mean energy of the middle 80% of its filled states, over all its element's atoms, and its marks are the means around their 10% and 90% points. Its count includes its share of the bonds, so a formally empty shell has one too.", "Energies are from the Fermi level, and states are counted down to −12 eV, or −17 for Al 3p. A shell may have gaps between its marks, so its centre is a mean and needn't be a level. Weight in a distant band can pull a mark far out, and the centre too.", "Densities of states are of both spins, and are converged to about 5%, except beside narrow peaks and in dips. Those at the Fermi level are averaged over about 0.1 eV, so beside a steep edge they take in its tail."], "caution": "Some of these results are doubtful; see the notes after them.", "values": {"filled_shells": {"Ag 4d": {"electrons_per_atom": 9.9, "centre_eV": -4.91, "lower_mark_eV": -6.3, "upper_mark_eV": -3.6}, "Al 3p": {"electrons_per_atom": 2.9, "centre_eV": -3.25, "lower_mark_eV": -6.5, "upper_mark_eV": -0.5}}, "states_at_the_fermi_level_per_eV_per_atom": 0.33, "mean_states_per_eV_per_atom_in_ranges_from_the_fermi_level": {"−1.5 to 0 eV": 0.26, "−0.3 to 0 eV": 0.28, "0 to 0.3 eV": 0.28, "0 to 1.5 eV": 0.26}, "shares_at_the_fermi_level_percent": {"Al 3p": 13, "Ag 4d": 13, "the rest": 74}, "states_at_the_fermi_level_per_eV_per_atom_of_its_element": {"Ag 4d": 0.048, "Al 3p": 0.69}}, "structure": {"cell": {"a": 9.445, "b": 5.897, "c": 9.892}, "sites": [["Mg", "2a", 0, 0, 0], ["Ag", "2b", 0.5, 0, 0.1548], ["Ag", "2b", 0.5, 0, 0.6543], ["Ag", "4c", 0.247, 0, 0.3267], ["Ag", "4c", 0.2526, 0, 0.8264], ["Ag", "4d", 0, 0.2485, 0.7501], ["Ag", "4e", 0.5, 0.2483, 0.4056], ["Ag", "8f", 0.2458, 0.2485, 0.5751], ["Al", "2a", 0, 0, 0.5014]], "relaxed_in": "r²SCAN", "starting_structure": "a calculated one from the Alexandria database"}, "ground_state": {"method": "r²SCAN", "program": "our DFT code", "energy_above_hull_meV_per_atom": 24, "magnetic_order": "none"}, "notes_on_the_results": {"notes": ["Within 1.5 eV of the Fermi level the density of states, per eV and atom and averaged over about 0.1 eV, is highest (0.33) at the Fermi level. Within 1.5 eV of the Fermi level it is lowest (0.23) at −0.40 eV.", "The rest of the states lies in shells that aren't named, such as most elements' outer s, or in no orbital, as between the atoms. At the Fermi level it is so large that the named shells are a poor description. Most metals' empty p shells aren't projected on, so their neighbours' counts and shares take in part of that weight."]}, "run_times": {"this_property": ["Our DFT code, r²SCAN single point with density of states (16 atoms, 196 k-points, 1,183-point k-mesh for the density of states): 2.5 min on 16 vCPUs (Intel Xeon)."]}}